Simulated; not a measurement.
{"material": "amorphous Hf₇₇Al₁₅Zr₈ oxynitride with 42% N", "nominal_atomic_percent": {"Al": 5.79, "Hf": 29.72, "N": 25.79, "O": 35.61, "Zr": 3.09}, "how_its_cells_were_made": "The learned potential PET-MAD-S 1.6 cooled 6 melts of about 100 atoms (starting temperature 4300 to 4500 K) at 94 to 99 K/ps, with its pressure corrected to DFT's, to 45% of their starting temperature, and then to 300 K in a few ps. VASP, in r²SCAN+rVV10 without spin, then relaxed each glass's atoms and volume at 0 K. Springs kept the hot anions from pairing. So fast a quench leaves more disorder than a real glass has, and the composition may really crystallise or unmix.", "cell": "Number 5 of 6. One cell's values scatter about the glass's.", "atoms_in_the_cell": {"Al": 6, "Hf": 30, "N": 26, "O": 36, "Zr": 3}, "structure": {"method": "A learned potential's quench, last relaxed in r²SCAN+rVV10 by our DFT code.", "cubic_cell_side_angstrom": 10.771, "positions_angstrom": {"Al": [[9.61, 1.33, 8.96], [7.96, 2.64, 7.2], [7.12, 7.11, 7.2], [2.88, 10.09, 9.83], [5.4, 10.01, 0.5], [2.37, 10.07, 1.85]], "Hf": [[2.93, 7.18, 1.01], [2.22, 7.22, 8.32], [5.3, 7.23, 9.42], [2.1, 2.25, 7.23], [7.19, 9.98, 8.77], [9.91, 2.83, 4.62], [9.93, 9.88, 3.62], [4.34, 9.56, 7.18], [1.97, 4.43, 4.75], [10.64, 6.18, 10.72], [10.36, 9.53, 10.74], [10.51, 6.19, 3.05], [4.99, 1.77, 8.96], [7.59, 8.04, 4.47], [7.49, 4.98, 5.11], [3.35, 2.04, 1.1], [7.62, 4.4, 9.64], [7.63, 7.63, 1.15], [8.11, 4.23, 2.01], [1.2, 10.23, 7.25], [5.03, 3.02, 4.29], [4.98, 9.95, 3.28], [6.96, 0.37, 5.74], [10.5, 4.46, 7.69], [1.85, 8.19, 4.77], [10.01, 7.86, 7.07], [4.8, 6.51, 3.93], [5.04, 4.76, 7.18], [2.97, 4.43, 9.58], [5.17, 4.68, 1.29]], "N": [[1.16, 6.31, 4.53], [6.22, 6.55, 5.58], [2.9, 0.32, 8.2], [4.49, 3.26, 10.54], [6.54, 5.78, 8.38], [3.71, 8.58, 9.18], [3.79, 5.83, 2.33], [9.1, 7.72, 3.17], [0.43, 6.35, 7.51], [6.38, 4.62, 3.31], [7.38, 3.05, 0.51], [9.46, 7.78, 0.24], [3.49, 0.52, 2.87], [0.98, 3.31, 3.37], [7.11, 5.72, 0.68], [3.69, 5.93, 8.08], [10.06, 4.84, 1.4], [6.48, 8.65, 10.49], [8.22, 9.88, 4.8], [1.83, 6.25, 10.13], [2.51, 8.63, 6.65], [5.74, 0.29, 7.6], [1.58, 9.6, 0.24], [3.83, 3.16, 7.86], [4.02, 9.01, 1.5], [0.67, 3.45, 6.04]], "O": [[9.07, 2.99, 8.6], [3.16, 2.61, 5.04], [0.06, 9.09, 5.64], [9.4, 5.32, 9.35], [9.17, 4.71, 3.92], [8.23, 2.01, 5.46], [0.19, 9.01, 8.56], [1.82, 0.64, 5.78], [5.9, 8.37, 7.72], [6.47, 0.57, 10.21], [8.29, 8.34, 8.0], [3.72, 8.19, 4.08], [4.32, 3.12, 2.43], [1.03, 7.0, 1.76], [1.31, 3.61, 8.64], [5.84, 1.22, 4.3], [5.46, 9.63, 5.31], [6.26, 7.87, 2.95], [9.05, 2.42, 2.51], [9.45, 10.33, 1.71], [8.9, 10.62, 9.81], [0.31, 1.13, 8.02], [8.78, 4.17, 6.5], [8.6, 6.84, 5.96], [4.01, 4.97, 5.16], [1.95, 3.41, 0.45], [4.04, 0.48, 10.65], [9.93, 1.79, 10.75], [4.36, 5.98, 10.68], [6.38, 10.62, 1.9], [6.55, 3.05, 8.35], [6.24, 3.58, 5.87], [1.45, 1.18, 1.7], [8.23, 0.79, 7.63], [10.53, 0.95, 4.19], [1.28, 9.6, 3.3]], "Zr": [[1.86, 1.32, 3.9], [0.22, 2.86, 1.37], [8.03, 1.13, 0.88]]}}, "density": {"method": "The volume that VASP's r²SCAN+rVV10 gave after the learned potential's quench.", "known_error": "It was 4% from the measured density (root mean square) in 45 oxide glasses and dense films.", "g_per_cm3": 8.94}, "thermal_conductivity": {"method": "Calculated by the harmonic theory of Allen and Feldman, in r²SCAN+rVV10 without spin, by our plane-wave PAW DFT code. That relaxed the cell's atoms again at its volume, to 0.003 eV/Å, and found its force constants by perturbation theory, at 500 eV and Γ. They were interpolated to 4×4×4 wavevectors, with the long-ranged forces of the Born charges. A mode's diffusivity sums its couplings to the others by the heat flux, and we gave that sum's delta function a Gaussian's standard deviation of 1.2 meV, which is four spacings of the lower half of the modes. The modes have Bose–Einstein statistics, and the structure is frozen at every temperature. Anharmonicity, the long free paths of sound waves, any electrons' heat and a film's interfaces are left out.", "known_error": "It usually reads low, and it failed its check on films. For about 55 bulk oxide glasses at room temperature, it gave a median 0.8 of the measured value, and 0.65 to 1.1 for eight in ten. About a quarter of those were measured as diffusivities, which we multiplied by our own heat capacities. For 19 oxide and nitride films the median was 0.8 too, but that range was 0.5 to 1.6, and it predicted the changes between one laboratory's films no better than assuming none. In–Zn and In–Ga–Zn oxides read 0.45 to 0.75, and no oxide of Hf or Zr could be checked. Other temperatures are nearly unchecked, and the cold values can be much lower still, as Si₃N₄'s was at 100 K.", "at_300_k_w_per_m_k": 0.829, "along_x_y_and_z_at_300_k_w_per_m_k": [0.865, 0.778, 0.842], "by_temperature_w_per_m_k": {"100 K": 0.403, "150 K": 0.554, "200 K": 0.673, "250 K": 0.763, "300 K": 0.829, "400 K": 0.913, "500 K": 0.961, "600 K": 0.99}}, "dielectric_response": {"method": "Perturbation theory in r²SCAN+rVV10 by our DFT code, on a shifted 2×2×2 mesh, with the ions' part from the harmonic modes at Γ. One soft mode can dominate that part in a cell.", "known_error": "These weren't themselves checked against measurements. In 356 oxide cells both constants were a median 2% above those of a method in VASP, whose static constant erred by about 25% against measured oxides. That one was 1.6 to 1.8 times too high for five of nine films with much La or Zr, and only 0.4 to 0.6 of the four highest measured constants, those of Nb₂O₅, SrTa₂O₆, LaLuO₃ and a bismuth borate.", "electronic_dielectric_constant": 5.54, "static_dielectric_constant": 23.2, "mean_born_charges_e": {"Al": 3.03, "Hf": 4.82, "N": -3.22, "O": -2.63, "Zr": 5.26}}, "run_times": ["r²SCAN+rVV10 relaxation, perturbation theory with a field and Allen–Feldman sums in our DFT code (101 atoms): 997 s on 16 vCPUs (AMD EPYC)."]}